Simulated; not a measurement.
{"formula": "CsBr3", "space_group": "Pnma", "property": "electronic permittivity and Born charges", "method": {"name": "HSE06 perturbation theory, with the ions held, on the structure from r²SCAN+rVV10", "program": "dft", "known_error": "In our tests of HSE06 on 19 crystals without moments, the electronic permittivity was typically 2% from the measured one, and at worst 35% too low."}, "notes": ["The indices and the reflectance, at normal incidence, hold well below the gap and above the vibrations, and the polarisability is by Clausius and Mossotti's relation. A single permittivity is a mean over directions, and the single index and the reflectance follow from the mean electronic permittivity. The principal indices are listed lowest first, and the birefringence is their spread.", "Tensors have x along a and y in the plane of a and b, and a Born tensor is that of the atom at its site's listed position, with a row for each direction of the field. An element's sites are numbered in the structure's order.", "The structure's stability wasn't tested in HSE06.", "The remaining notes are on the crystal's structure and ground state.", "The gap of a halide in r²SCAN+rVV10 is typically 25 to 35% too narrow, by our tests."], "structure": {"cell": {"a": 9.818, "b": 6.451, "c": 9.57}, "sites": [["Cs", "4c", 0.1837, 0.25, 0.0406], ["Br", "4c", 0.1206, 0.25, 0.5604], ["Br", "4c", 0.3237, 0.25, 0.3778], ["Br", "4c", 0.4361, 0.25, 0.7593]], "relaxed_in": "r²SCAN+rVV10", "starting_structure": "a calculated one from the Materials Project"}, "values": {"electronic_permittivity": 3.42, "refractive_index": 1.85, "principal_refractive_indices": [1.601, 1.926, 1.999], "birefringence": 0.398, "reflectance_below_the_gap": 0.089, "electronic_polarisability_Å3_per_formula_unit": 16.2, "electronic_permittivity_tensor": [[4.0, 0, 0], [0, 2.56, 0], [0, 0, 3.71]], "born_charges_e": [{"site": "Cs", "mean": 1.35, "tensor": [[1.32, 0, -0.57], [0, 1.39, 0], [0.27, 0, 1.36]]}, {"site": "Br1", "mean": 0.96, "tensor": [[1.74, 0, -2.14], [0, -0.36, 0], [-2.1, 0, 1.5]]}, {"site": "Br2", "mean": -1.34, "tensor": [[-1.79, 0, 0.75], [0, -0.67, 0], [0.97, 0, -1.57]]}, {"site": "Br3", "mean": -0.97, "tensor": [[-1.26, 0, -0.7], [0, -0.37, 0], [-0.6, 0, -1.28]]}]}, "ground_state": {"method": "r²SCAN+rVV10", "program": "dft", "energy_above_hull_meV_per_atom": 0, "magnetic_order": "none"}, "run_times": {"this_property": ["HSE06 single point (16 atoms, 12 k-points): 19 s on 16 vCPUs (AMD EPYC).", "HSE06 DFPT permittivity and Born charges with their ground state (16 atoms, 12 k-points, further k-points of its own for the field's response): 35 s on 32 vCPUs (AMD EPYC).", "Together these used 24 vCPU-minutes."]}}